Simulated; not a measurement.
{"formula": "ZnCr2VO6", "space_group": "P1", "property": "electric field gradients and quadrupole couplings", "method": {"name": "r²SCAN+U (U = 1 eV on Cr and 1 eV on V)", "program": "dft", "known_error": "In our tests on 74 crystals, none a known magnet or with a U, 83 quadrupole couplings lay typically 10% from the measured ones, but small ones can be far off, and in four salts with nearly degenerate d orbitals Fe's Mössbauer splittings were mostly 1.6 to 3 times too large."}, "notes": ["The gradients are for atoms at rest. Vzz is the tensor's principal value of largest size. A coupling is the size of eQVzz/h, for the isotope's tabulated quadrupole moment Q (Stone, IAEA, INDC(NDS)-0833, 2021). A site's number counts its element's sites in the structure's order.", "The gradients are those of the magnetic state, whose order, uneven filling of the orbitals or slight distortion can give a site a gradient or an asymmetry that the structure's symmetry forbids. Where it makes a site's atoms differ, the largest is given. An NQR line leaves out the hyperfine field of that order, which would split it.", "The remaining notes are on the crystal's structure and ground state.", "In our tests on oxides, the gap in r²SCAN with a U missed measured ones by 0.5 eV on average, and was about as often too wide as too narrow.", "r²SCAN+U can choose the wrong magnetic order, or give one to a crystal that really has none."], "caution": "Some of these results are doubtful; see the notes after them.", "structure": {"cell": {"a": 4.979, "b": 5.024, "c": 5.366, "alpha": 90.88, "beta": 117.24, "gamma": 119.24}, "sites": [["Zn", "1a", 0, 0, 0], ["Cr", "1a", 0.4422, 0.2138, 0.6467], ["Cr", "1a", 0.4506, 0.7221, 0.158], ["V", "1a", 0.0416, 0.5201, 0.5526], ["O", "1a", 0.2692, 0.9262, 0.8613], ["O", "1a", 0.274, 0.8085, 0.3874], ["O", "1a", 0.5286, 0.5985, 0.8545], ["O", "1a", 0.5962, 0.4493, 0.3812], ["O", "1a", 0.9495, 0.1252, 0.3627], ["O", "1a", 0.9512, 0.3383, 0.8604]], "relaxed_in": "r²SCAN+U (U = 1 eV on Cr and 1 eV on V)", "starting_structure": "a calculated one from the Alexandria database"}, "values": {"sites": {"Zn": {"Vzz_1e21_V_per_m2": 6.57, "asymmetry": 0.05, "isotope": "67Zn", "quadrupole_coupling_size_MHz": 19.4, "highest_NQR_line_MHz": 5.81}, "Cr1": {"Vzz_1e21_V_per_m2": 2.06, "asymmetry": 0.45, "isotope": "53Cr", "quadrupole_coupling_size_MHz": 7.47, "highest_NQR_line_MHz": 3.86}, "Cr2": {"Vzz_1e21_V_per_m2": -2.2, "asymmetry": 0.98, "isotope": "53Cr", "quadrupole_coupling_size_MHz": 7.98, "highest_NQR_line_MHz": 4.59}, "V": {"Vzz_1e21_V_per_m2": 8.71, "asymmetry": 0.15, "Vzz_axis": "at 32° to its shortest bond (to O)", "isotope": "51V", "quadrupole_coupling_size_MHz": 11.0, "highest_NQR_line_MHz": 2.34}, "O1": {"Vzz_1e21_V_per_m2": -4.34, "asymmetry": 0.37, "isotope": "17O", "quadrupole_coupling_size_MHz": 2.69, "highest_NQR_line_MHz": 0.786}, "O2": {"Vzz_1e21_V_per_m2": -2.68, "asymmetry": 0.72, "isotope": "17O", "quadrupole_coupling_size_MHz": 1.66, "highest_NQR_line_MHz": 0.46}, "O3": {"Vzz_1e21_V_per_m2": -4.27, "asymmetry": 0.33, "isotope": "17O", "quadrupole_coupling_size_MHz": 2.64, "highest_NQR_line_MHz": 0.776}, "O4": {"Vzz_1e21_V_per_m2": 2.85, "asymmetry": 0.84, "isotope": "17O", "quadrupole_coupling_size_MHz": 1.76, "highest_NQR_line_MHz": 0.479}, "O5": {"Vzz_1e21_V_per_m2": -4.84, "asymmetry": 0.65, "isotope": "17O", "quadrupole_coupling_size_MHz": 2.99, "highest_NQR_line_MHz": 0.839}, "O6": {"Vzz_1e21_V_per_m2": -4.39, "asymmetry": 0.46, "isotope": "17O", "quadrupole_coupling_size_MHz": 2.72, "highest_NQR_line_MHz": 0.785}}}, "ground_state": {"method": "r²SCAN+U", "program": "dft", "energy_above_hull_meV_per_atom": 76, "magnetic_order": "ferromagnetic", "kind_of_order_is_decided_in_this_method": false}, "notes_on_the_results": {"notes": ["By Löwdin's projections, V's d orbitals hold 3.16 electrons, and dxy + dx²−y² − (dxz + dyz)/2 − dz² is +0.55, with z along the axis of Vzz. These counts move charge from anions to cations, so they compare only between sites with like neighbours, and to about 0.03 electron. A positive imbalance makes Vzz more positive, but uneven p orbitals, which aren't counted, often outweigh it.", "Where the asymmetry is near 1, Vzz's sign and axis say little.", "The remaining notes are on the crystal's structure and ground state.", "The magnetic order is undecided, since the lowest states are too close to rank with confidence.", "The gap depends on the order: in r²SCAN+U and on the same k-points, another state, with opposed spins and no net moment, has a gap that is 0.30 eV wider.", "The electrons with a U may settle in several states, and this is the lowest that a search found in this cell."]}, "run_times": {"this_property": ["r²SCAN+U single point with electric field gradients (10 atoms, 448 k-points, spin-polarised): 61 s on 16 vCPUs (AMD EPYC).", "r²SCAN+U single point (10 atoms, 448 k-points, spin-polarised): 68 s on 16 vCPUs (AMD EPYC).", "Together these used 34 vCPU-minutes."]}}